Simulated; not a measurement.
{"formula": "WO3", "space_group": "Pm-3m", "property": "vacancy", "of": {"defect": "O vacancy", "charge": 0}, "method": {"name": "r²SCAN supercell, relaxed in a fixed cell", "program": "dft", "known_error": "In 25 pure metals the vacancy's energy was 0.3 eV from the measured one on average and up to 1.1 eV off, and O's in twelve oxides 0.8 eV and up to 1.9; no alloy or metallic compound was checked, and of magnetic compounds only two oxides, whose O vacancies were 0.3 and 0.9 eV too high."}, "notes": ["It is in a supercell of 64 atoms that repeats every 10.7 Å.", "In the compound the chemical potential of O is at most its element's, and wherever it is lower, the vacancy costs less by as much.", "This functional tends to spread electrons that may really be localised, with a distortion and a deep level, and no starting structure was made to localise one.", "Only the neutral defect was calculated, though in a crystal with a gap a charged one may cost less.", "The values leave out spin–orbit coupling.", "The remaining notes are on the crystal's structure and ground state.", "With spin–orbit coupling a gap in r²SCAN is usually too narrow, so it needn't be nearer the real one than the gap without."], "caution": "Some of these results are doubtful; see the notes after them.", "structure": {"cell": {"a": 3.796}, "sites": [["W", "1a", 0, 0, 0], ["O", "3d", 0.5, 0, 0]], "relaxed_in": "r²SCAN", "starting_structure": "a calculated one from the Materials Project"}, "values": {"formation_energy_with_its_atom_put_in_its_element_eV": 2.1, "the_same_with_no_atom_moved_eV": 4.64, "element_as": "O₂ molecules", "change_of_net_moment_muB": 0.0}, "ground_state": {"method": "r²SCAN", "program": "dft", "energy_above_hull_meV_per_atom": 45, "magnetic_order": "none"}, "notes_on_the_results": {"notes": ["Another defect let the crystal relax to a form that is 32 meV per atom lower, so the crystal is unstable at 0 K, and these numbers are for the undistorted form.", "Relaxing moves the nearest atoms: 2 W by 0.17 Å outwards on average.", "The crystal's gap in r²SCAN is 0.94 eV, and the vacancy leaves 2.0 electrons in the conduction band or near it. Electrons or holes crowd the band of so small a cell, and an estimate of that, 0.45 eV, has been taken off the energy. Even so, the vacancy's energy can lie 0.5 eV from a lone one's.", "A learned potential (PET-OMat) finds the crystal itself ready to distort, which may be its own error, so DFT started from the undistorted crystal. Other minima weren't looked for, and one may be lower.", "The remaining notes are on the crystal's structure and ground state.", "The crystal lies 45 meV per atom above another structure of this formula, a measured one (COD 2106293) in space group P-1.", "At its size, the gap in r²SCAN is typically 20 to 40% too narrow, by our tests, and can be under half the real one."]}, "run_times": {"this_property": ["The learned potential PET-OMat, relaxations of a supercell with a vacancy (63 atoms, 1 defect position): 42 s on 16 vCPUs (Intel Xeon).", "r²SCAN relaxation in a fixed cell, 2 runs (16 k-points, 7 steps): 17 s (63 atoms) and 26 s (64 atoms) on 16 vCPUs (AMD EPYC).", "r²SCAN single point, 3 runs (63 atoms): from 22 s (16 k-points, spin-polarised) to 24 s (4×4×4 k-mesh) on 16 vCPUs (AMD EPYC), summing to 69 s.", "r²SCAN single point, 2 runs: 4 s (4 atoms, 1,024 k-points) and 30 s (63 atoms, 16 k-points) on 4 vCPUs (AMD EPYC).", "Together these used 43 vCPU-minutes.", "Its runs, timed or not, include those on the perfect crystal, but not any shared ones behind its element's energy."]}}